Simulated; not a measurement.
{"material": "Hf0.5Zr0.5O2 with Bi on 12.5% of the cation sites and compensating vacancies on 3.12% of the O sites, stress-free", "series": ["Hf0.5Zr0.5O2 with 4 X on cation sites and 2 anion vacancies, in a cell of 32 formula units, stress-free: the element X changes", "Hf0.5Zr0.5O2 with 2n Bi on cation sites and n anion vacancies, in a cell of 32 formula units, stress-free: the number n changes", "Fluorite oxides with 4 Bi on cation sites and 2 anion vacancies, in a cell of 32 formula units, stress-free: the host changes"], "method": "Plane-wave PAW DFT in our DFT code, with static nuclei, in a neutral periodic cell of 32 formula units, Hf14Zr14Bi4O62. Structures were searched with the learned potential PET-MAD, which also proposed the steps, and relaxed on r²SCAN+rVV10's forces at the k-point (¼, ¼, ¼). Values in r²SCAN, PBEsol and LDA are each relaxed again in that functional, on its own lattice, and HSE06's are single points on the r²SCAN+rVV10 structures. Energies, gaps and charges are taken on four k-points that include Γ, after a search for lower electronic states, which also tries spin in the main method, and in the others if the gap is narrow. A gap is between the last filled and the first empty level there, a defect's included. The smooth cutoff is centred at 570 eV, or 510 eV in HSE06. The cell's edges are free and its angles held, but for the monoclinic phase's own. The polar phase's long axis is a, its polar and spacer layers alternate along b, and its polar axis is c. Space groups are those of the pure oxides. Each phase was tested for a plateau by relaxing its atoms further, towards 0.001 eV/Å, and then its cell if they moved, and any fall of over 0.5 meV per formula unit was kept. The cations are in one fixed quasi-random arrangement. Coordinations are Hoppe's effective ones, with their weighted bond lengths. PET-MAD tried each compensating vacancy or guest anion on each site in turn, separately in each stress-free phase. With several such vacancies that reaches only a few of their arrangements, so a phase's lowest one may lie several to tens of meV per formula unit under the one that is given. The search for the tetragonal phase leans against forms in which Hf and Zr lose their eighth bond, and of two searches for a sevenfold phase, one that keeps it whole is preferred to one that half collapses. Two cells' levels are lined up by the mean electrostatic potential at their O atoms. There is no vibrational, surface or interface energy.", "known_errors": ["The checks against measurements give mean differences, for r²SCAN+rVV10 unless another method is named. Our marks were set beforehand. A value's is in brackets, and changes between compositions or stresses have to be within 50% of their size, with 80% going the right way.", "The polar phase's lattice constants, against measured ones of HfO2 with Ce, Y or Zr and of ZrO2: 0.6% off on 16 values (mark 1%). This met our marks.", "The HSE06 gap, against a film of Hf0.5Zr0.5O2: 6% too high on 1 value (mark 10%). This met our marks.", "The tetragonal phase's energy over the monoclinic's at 0 K, against the heats of that change in hot HfO2 and ZrO2: 28% too high on 2 values (mark 30%); the change is 98% off. This missed our marks.", "Whether the dopants with which one lab found a high remanent polarisation (Y, La, Sr, Ba, Nd, Sm and Er) favour polar over monoclinic HfO2, at 6.25%, more than those with a low one (Al, Ga, In, Mg, Co and Ni): 42 of 42 pairs go the right way. This met our marks. The order within either group wasn't tested.", "Which way HfO2's phases move with more Y, Sr, Ba, Mg or Ce, against experiment: 5 of 6 go the right way. This met our marks. The wrong one is Mg's.", "Other dopants weren't checked, nor the effects of vacancies or strain.", "VASP's r²SCAN+rVV10 differs by 6% on 23 energies (of 36 meV per formula unit on average).", "In undoped crystals, on 33 energies (of 47 meV per formula unit on average), the differences from the RPA are 6% for r²SCAN+rVV10, 33% for r²SCAN, 13% for PBEsol, 35% for LDA and 50% for HSE06.", "A doped cell's stress-free phases are searched twice, the second time harder. So a lower form may remain.", "Another quasi-random arrangement of the dopants changed 84 energies between phases by 24% on average, and 28 meV per formula unit at most."], "doubts": ["Some of these results are doubtful; see the notes after them."], "energy_over_the_polar_phase_meV_per_formula_unit": {"monoclinic (P2₁/c)": {"r²SCAN+rVV10": -6.7, "r²SCAN": -24.2, "PBEsol": -22.9, "LDA": -8.8, "HSE06": -39.5, "methods_agree_on_the_sign": "yes"}, "antipolar orthorhombic (Pbca)": {"r²SCAN+rVV10": -0.9, "r²SCAN": 4.8, "PBEsol": -0.6, "LDA": -4.9, "HSE06": 8.9, "methods_agree_on_the_sign": "no"}, "tetragonal (P4₂/nmc)": {"r²SCAN+rVV10": -12.1, "r²SCAN": -6.0, "PBEsol": -12.2, "LDA": -24.6, "HSE06": -5.8, "methods_agree_on_the_sign": "yes"}, "non-polar orthorhombic (Pbcn)": {"r²SCAN+rVV10": 54.4, "r²SCAN": 23.3, "PBEsol": 52.8, "HSE06": 4.2, "methods_agree_on_the_sign": "yes among these, but there is no value in LDA"}}, "lowest_of_these": {"r²SCAN+rVV10": "tetragonal", "r²SCAN": "monoclinic", "PBEsol": "monoclinic", "LDA": "tetragonal", "HSE06": "monoclinic"}, "r²SCAN+rVV10_over_the_polar_phase_in_two_other_quasi_random_arrangements_searched_once_meV_per_formula_unit": [{"monoclinic": -3.0, "antipolar": -14.9, "tetragonal": -9.1, "Pbcn": 73.8}, {"monoclinic": -21.5, "antipolar": -5.7, "tetragonal": 3.1}], "changes": {"from": "Hf0.5Zr0.5O2, stress-free", "the monoclinic (P2₁/c) phase's energy over the polar phase's, in meV per formula unit": {"r²SCAN+rVV10": 32.2, "r²SCAN": 31.5, "PBEsol": 33.5, "LDA": 35.4, "HSE06": 26.1, "methods_agree_on_the_sign": "yes"}, "the antipolar orthorhombic (Pbca) phase's energy over the polar phase's, in meV per formula unit": {"r²SCAN+rVV10": 15.9, "r²SCAN": 17.8, "PBEsol": 13.4, "LDA": 11.0, "HSE06": 19.4, "methods_agree_on_the_sign": "yes"}, "the tetragonal (P4₂/nmc) phase's energy over the polar phase's, in meV per formula unit": {"r²SCAN+rVV10": -66.0, "r²SCAN": -62.4, "PBEsol": -62.7, "LDA": -63.8, "HSE06": -60.0, "methods_agree_on_the_sign": "yes"}, "the non-polar orthorhombic (Pbcn) phase's energy over the polar phase's, in meV per formula unit": {"r²SCAN+rVV10": -33.9, "r²SCAN": -23.2, "PBEsol": -32.7, "HSE06": -15.3, "methods_agree_on_the_sign": "yes among these, but there is no value in LDA"}, "the polar phase's gap, in eV": {"r²SCAN+rVV10": -1.68, "r²SCAN": -1.57, "PBEsol": -1.51, "LDA": -1.61, "HSE06": -2.07, "methods_agree_on_the_sign": "yes"}, "the polar phase's last filled and first empty levels, in eV": {"HSE06": [0.99, -1.08]}}, "phases": {"polar orthorhombic (Pca2₁)": {"search": "PET-MAD relaxed 187 starts, of which 175 kept this phase, and r²SCAN+rVV10 refined 11.", "r²SCAN+rVV10": {"a_b_c_A": [5.326, 5.094, 5.118], "volume_per_cation_site_A3": 34.71, "by_element": {"Bi": {"coordination": 5.6, "bond_A": 2.287, "bader_charge_e": 1.97}, "Hf": {"coordination": 6.5, "bond_A": 2.126, "bader_charge_e": 2.73}, "Zr": {"coordination": 6.3, "bond_A": 2.133, "bader_charge_e": 2.68}, "O": {"coordination": 3.2, "bond_A": 2.139, "bader_charge_e": -1.35}}, "mean_anion_shifts_from_fluorite_A": {"tetragonal_along_a": 0.379, "polar_along_c": 0.25, "antipolar_along_c": 0.27}, "rms_shift_from_the_pure_phase_A": 0.17}, "r²SCAN": {"a_b_c_A": [5.348, 5.107, 5.135]}, "PBEsol": {"a_b_c_A": [5.317, 5.09, 5.114]}, "LDA": {"a_b_c_A": [5.265, 5.051, 5.07]}, "gap_eV": {"r²SCAN+rVV10": 2.9, "r²SCAN": 3.01, "PBEsol": 2.52, "LDA": 2.44, "HSE06": 3.65}, "lowest_sites_found": [{"what": "anion vacancy", "bonded_sites": ["Bi", "Hf", "Zr"], "nearest_dopant_A": 2.0, "nearest_vacancy_A": 5.4}, {"what": "anion vacancy", "bonded_sites": ["Bi", "Bi", "Hf", "Zr"], "nearest_dopant_A": 2.1, "nearest_vacancy_A": 5.4}]}, "monoclinic (P2₁/c)": {"search": "PET-MAD relaxed 171 starts, of which 171 kept this phase, and r²SCAN+rVV10 refined 17.", "r²SCAN+rVV10": {"a_b_c_A": [5.405, 5.208, 5.181], "angles_deg": [90.0, 90.0, 98.8], "volume_per_cation_site_A3": 36.04, "by_element": {"Bi": {"coordination": 5.2, "bond_A": 2.255, "bader_charge_e": 1.97}, "Hf": {"coordination": 6.4, "bond_A": 2.116, "bader_charge_e": 2.72}, "Zr": {"coordination": 6.5, "bond_A": 2.135, "bader_charge_e": 2.68}, "O": {"coordination": 3.3, "bond_A": 2.136, "bader_charge_e": -1.35}}}, "r²SCAN": {"a_b_c_A": [5.421, 5.225, 5.196], "angles_deg": [90.0, 90.0, 98.9]}, "PBEsol": {"a_b_c_A": [5.393, 5.206, 5.192], "angles_deg": [90.0, 90.0, 99.2]}, "LDA": {"a_b_c_A": [5.345, 5.163, 5.151], "angles_deg": [90.0, 90.0, 99.2]}, "gap_eV": {"r²SCAN+rVV10": 2.87, "r²SCAN": 2.94, "PBEsol": 2.46, "LDA": 2.4, "HSE06": 3.6}, "last_filled_and_first_empty_levels'_shifts_from_the_polar_phase_eV": {"HSE06": [0.16, 0.11]}, "lowest_sites_found": [{"what": "anion vacancy", "bonded_sites": ["Bi", "Bi", "Hf", "Hf"], "nearest_dopant_A": 2.2, "nearest_vacancy_A": 2.7}, {"what": "anion vacancy", "bonded_sites": ["Bi", "Bi", "Hf", "Zr"], "nearest_dopant_A": 2.2, "nearest_vacancy_A": 2.7}]}, "antipolar orthorhombic (Pbca)": {"search": "PET-MAD relaxed 171 starts, of which 170 kept this phase, and r²SCAN+rVV10 refined 18.", "r²SCAN+rVV10": {"a_b_c_A": [5.278, 5.065, 5.139], "volume_per_cation_site_A3": 34.34, "by_element": {"Bi": {"coordination": 5.9, "bond_A": 2.306, "bader_charge_e": 1.98}, "Hf": {"coordination": 6.7, "bond_A": 2.131, "bader_charge_e": 2.72}, "Zr": {"coordination": 6.5, "bond_A": 2.144, "bader_charge_e": 2.68}, "O": {"coordination": 3.3, "bond_A": 2.147, "bader_charge_e": -1.35}}}, "r²SCAN": {"a_b_c_A": [5.29, 5.081, 5.155]}, "PBEsol": {"a_b_c_A": [5.272, 5.063, 5.133]}, "LDA": {"a_b_c_A": [5.229, 5.022, 5.089]}, "gap_eV": {"r²SCAN+rVV10": 2.95, "r²SCAN": 3.04, "PBEsol": 2.58, "LDA": 2.51, "HSE06": 3.7}, "last_filled_and_first_empty_levels'_shifts_from_the_polar_phase_eV": {"HSE06": [0.06, 0.11]}, "lowest_sites_found": [{"what": "anion vacancy", "bonded_sites": ["Bi", "Hf", "Zr"], "nearest_dopant_A": 2.0, "nearest_vacancy_A": 6.4}, {"what": "anion vacancy", "bonded_sites": ["Bi", "Bi", "Zr", "Zr"], "nearest_dopant_A": 2.2, "nearest_vacancy_A": 6.4}]}, "tetragonal (P4₂/nmc)": {"search": "PET-MAD relaxed 171 starts, of which 166 kept this phase, and r²SCAN+rVV10 refined 16.", "r²SCAN+rVV10": {"a_b_c_A": [5.222, 5.129, 5.115], "volume_per_cation_site_A3": 34.25, "by_element": {"Bi": {"coordination": 5.6, "bond_A": 2.294, "bader_charge_e": 1.97}, "Hf": {"coordination": 6.4, "bond_A": 2.125, "bader_charge_e": 2.73}, "Zr": {"coordination": 6.6, "bond_A": 2.153, "bader_charge_e": 2.69}, "O": {"coordination": 3.3, "bond_A": 2.149, "bader_charge_e": -1.35}}, "rms_shift_from_the_pure_phase_A": 0.29, "share_of_Hf_and_Zr_with_eight_bonds_of_those_that_vacancies_allow": 0.57}, "r²SCAN": {"a_b_c_A": [5.245, 5.141, 5.128]}, "PBEsol": {"a_b_c_A": [5.206, 5.123, 5.112]}, "LDA": {"a_b_c_A": [5.152, 5.082, 5.067]}, "gap_eV": {"r²SCAN+rVV10": 3.66, "r²SCAN": 3.7, "PBEsol": 3.2, "LDA": 3.21, "HSE06": 4.42}, "last_filled_and_first_empty_levels'_shifts_from_the_polar_phase_eV": {"HSE06": [-0.33, 0.45]}, "lowest_sites_found": [{"what": "anion vacancy", "bonded_sites": ["Bi", "Hf", "Zr", "Zr"], "nearest_dopant_A": 2.1, "nearest_vacancy_A": 6.5}, {"what": "anion vacancy", "bonded_sites": ["Bi", "Bi", "Hf", "Zr"], "nearest_dopant_A": 2.1, "nearest_vacancy_A": 6.5}]}, "non-polar orthorhombic (Pbcn)": {"search": "PET-MAD relaxed 331 starts, of which 165 kept this phase, and r²SCAN+rVV10 refined 4.", "r²SCAN+rVV10": {"a_b_c_A": [5.654, 5.02, 5.221], "volume_per_cation_site_A3": 37.05, "by_element": {"Bi": {"coordination": 5.2, "bond_A": 2.271, "bader_charge_e": 1.98}, "Hf": {"coordination": 5.7, "bond_A": 2.079, "bader_charge_e": 2.73}, "Zr": {"coordination": 5.6, "bond_A": 2.092, "bader_charge_e": 2.69}, "O": {"coordination": 2.8, "bond_A": 2.097, "bader_charge_e": -1.35}}}, "r²SCAN": {"a_b_c_A": [5.726, 5.004, 5.255]}, "PBEsol": {"a_b_c_A": [5.669, 5.009, 5.222]}, "gap_eV": {"r²SCAN+rVV10": 3.18, "r²SCAN": 3.23, "PBEsol": 2.79, "HSE06": 3.93}, "last_filled_and_first_empty_levels'_shifts_from_the_polar_phase_eV": {"HSE06": [-0.14, 0.14]}, "lowest_sites_found": [{"what": "anion vacancy", "bonded_sites": ["Bi", "Bi", "Hf"], "nearest_dopant_A": 2.0, "nearest_vacancy_A": 7.0}, {"what": "anion vacancy", "bonded_sites": ["Bi", "Hf", "Zr"], "nearest_dopant_A": 2.0, "nearest_vacancy_A": 7.0}]}}, "r²SCAN+rVV10_structure_of_the_polar_phase": {"cell_A": [[10.652, 0.0, 0.0], [0.0, 10.188, 0.0], [0.0, 0.0, 10.237]], "fractional_positions": {"Bi": "0.0111 0.0038 0.0050; 0.2364 0.5020 0.2523; 0.5159 0.5039 0.5088; 0.4884 0.7457 0.7434", "Hf": "0.0140 0.0141 0.4936; 0.9789 0.2404 0.7506; 0.0210 0.5063 0.5029; 0.9823 0.7413 0.2487; 0.2666 0.2381 0.4969; 0.2587 0.7581 0.4872; 0.5009 0.2361 0.2555; 0.4851 0.2383 0.7533; 0.5134 0.5092 0.9953; 0.4864 0.7443 0.2481; 0.7335 0.0129 0.7505; 0.7617 0.2432 0.0048; 0.7680 0.2417 0.5015; 0.7607 0.7397 0.9981", "Zr": "0.9797 0.2492 0.2532; 0.0075 0.5112 0.0010; 0.9880 0.7529 0.7567; 0.2357 0.0163 0.2461; 0.2340 0.0081 0.7393; 0.2615 0.2326 0.9826; 0.2265 0.4913 0.7625; 0.2659 0.7398 0.9950; 0.5159 0.0068 0.0023; 0.5168 0.0076 0.5001; 0.7387 0.0057 0.2522; 0.7315 0.5151 0.2508; 0.7407 0.5000 0.7605; 0.7748 0.7442 0.5014", "O": "0.1458 0.1637 0.1305; 0.1134 0.1486 0.3729; 0.1335 0.1420 0.6170; 0.1267 0.1576 0.8587; 0.0468 0.4161 0.1812; 0.1753 0.4013 0.4362; 0.0636 0.4059 0.6833; 0.1778 0.4085 0.9466; 0.1294 0.6552 0.1209; 0.1098 0.6443 0.3753; 0.1856 0.6216 0.6162; 0.1098 0.6357 0.8696; 0.0712 0.9103 0.1912; 0.1798 0.9186 0.4207; 0.0685 0.9055 0.6624; 0.1837 0.8947 0.9028; 0.3876 0.1391 0.1228; 0.3684 0.1050 0.3715; 0.3864 0.1146 0.6206; 0.3668 0.0991 0.8705; 0.4147 0.3416 0.4007; 0.3239 0.3470 0.6680; 0.4215 0.3439 0.9254; 0.3959 0.6245 0.1120; 0.3558 0.6323 0.3669; 0.3593 0.5988 0.8691; 0.3237 0.8606 0.1617; 0.4332 0.8472 0.4246; 0.3152 0.8511 0.6559; 0.4341 0.8428 0.9221; 0.6375 0.1409 0.1283; 0.6190 0.1423 0.3790; 0.6373 0.1535 0.6285; 0.6096 0.1461 0.8811; 0.5460 0.4083 0.1725; 0.6718 0.4001 0.4220; 0.5697 0.4062 0.7024; 0.6790 0.4084 0.9389; 0.6346 0.6425 0.1256; 0.6181 0.6528 0.3712; 0.6727 0.6244 0.6220; 0.6201 0.6423 0.8802; 0.5687 0.9120 0.1800; 0.6849 0.9104 0.4322; 0.5686 0.9276 0.6807; 0.6813 0.9119 0.9287; 0.8772 0.1183 0.1335; 0.8649 0.1096 0.3791; 0.8856 0.1074 0.6242; 0.8524 0.1214 0.8686; 0.8053 0.3464 0.1806; 0.9267 0.3468 0.4304; 0.8211 0.3453 0.6702; 0.9269 0.3446 0.9249; 0.8795 0.6118 0.1246; 0.8651 0.6058 0.3747; 0.9184 0.6251 0.6221; 0.8628 0.6051 0.8764; 0.8193 0.8450 0.1733; 0.9338 0.8468 0.4206; 0.8167 0.8481 0.6808; 0.9226 0.8297 0.9274"}}, "notes_on_the_results": {"doubts": ["The cell that is listed as tetragonal is so only on average. It has distorted with the cell's own period, and only 57% of the Hf and Zr that could have eight bonds keep them. An undistorted tetragonal phase would lie higher.", "In LDA, the Pbcn phase relaxed to a structure nearer to the tetragonal phase. It ended 0.28 Å rms from the pure tetragonal phase, with 0 atoms over 0.7 Å from its sites, and 15% of the way to the antipolar phase."]}, "run_times": ["one phase's search with PET-MAD, and its r²SCAN+rVV10 relaxations in our DFT code, 20 runs (94 atoms): 875 to 4,794 s each on 8 vCPUs (AMD EPYC, Intel Xeon).", "tighter r²SCAN+rVV10 relaxations of the phases in our DFT code, 14 runs (94 atoms): 62 to 695 s each on 8 vCPUs (AMD EPYC, Intel Xeon).", "r²SCAN+rVV10 single points in our DFT code, with a search for lower electronic states and Bader charges (94 atoms): 1,226 s on 16 vCPUs (AMD EPYC).", "the phases, bands and saddle relaxed again in r²SCAN, in our DFT code, with steps from PET-MAD (94 atoms): 3,446 s on 8 vCPUs (AMD EPYC).", "tighter r²SCAN relaxations of the phases in our DFT code (94 atoms): 720 s on 8 vCPUs (Intel Xeon).", "r²SCAN single points in our DFT code, with a search for lower electronic states (94 atoms): 469 s on 16 vCPUs (AMD EPYC).", "the phases, bands and saddle relaxed again in PBEsol, in our DFT code, with steps from PET-MAD (94 atoms): 3,029 s on 8 vCPUs (AMD EPYC).", "tighter PBEsol relaxations of the phases in our DFT code (94 atoms): 2,424 s on 8 vCPUs (Intel Xeon).", "PBEsol single points in our DFT code, with a search for lower electronic states (94 atoms): 206 s on 16 vCPUs (AMD EPYC).", "the phases, bands and saddle relaxed again in LDA, in our DFT code, with steps from PET-MAD (94 atoms): 2,425 s on 8 vCPUs (AMD EPYC).", "tighter LDA relaxations of the phases in our DFT code (94 atoms): 1,989 s on 8 vCPUs (Intel Xeon).", "LDA single points in our DFT code, with a search for lower electronic states (94 atoms): 231 s on 16 vCPUs (Intel Xeon).", "HSE06 single points in our DFT code, with a search for lower electronic states (94 atoms): 72 s on one H200.", "r²SCAN+rVV10 single points in our DFT code, with a search for lower electronic states, 2 runs (94 atoms): 172 to 190 s each on 16 vCPUs (AMD EPYC).", "HSE06 single points in our DFT code, with a search for lower electronic states (94 atoms): 14 s on one H100."]}